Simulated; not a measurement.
{"formula": "La2MgIr4Ge3", "space_group": "P-4m2", "property": "relaxed structure and formation energy", "method": {"name": "r²SCAN", "program": "our DFT code", "known_error": "On alloys and other crystals with few anions or none in our tests, it missed measured formation enthalpies by 0.05 eV per atom and volumes by 1.5% on average. Its competing phases and elements may have used any of our builds. Put on one zero, their energies agreed within 0.13 meV per atom in nine of ten, but about one magnetic run in fifty ended in another state."}, "notes": ["A learned potential took the relaxation's first steps, and DFT finished it. No distortion of lower symmetry was looked for, except any that an order of spins or orbitals brings, so the crystal may be unstable against one.", "The values with spin–orbit coupling rest on a further run, with no atom moved. All the others leave it out. In our tests on six compounds, our DFT code and VASP differed by 0.01 eV per atom on average in the coupling's effect on the formation energy.", "The hull is built from a list of measured and predicted phases of these elements, in the same method. Most of those were relaxed by a learned potential and then loosely by DFT, which in a few left the potential's cell as it was.", "In our tests the cohesive energies of 22 transition metals missed by 0.4 eV per atom on average, and a compound carries its elements' errors in proportion.", "The states at the Fermi level are averaged over about 0.1 eV.", "A label such as Ir1 counts that element's sites, in the structure's order.", "The formation energy is relative to double hcp La, hcp Mg, fcc Ir and diamond Ge.", "Our list of phases has no other structure of this formula, so none was compared."], "values": {"formation_energy_eV_per_atom": -0.822, "energy_above_hull_meV_per_atom": 0, "cohesive_energy_eV_per_atom": 5.79, "band_gap_eV": 0.0, "states_at_fermi_level_per_eV_per_atom": 0.64, "unenhanced_sommerfeld_coefficient_mJ_per_K2_per_mol_of_atoms": 1.51, "density_g_per_cm3": 11.31, "volume_Å3_per_atom": 18.93, "magnetic_order": "none", "formation_energy_with_spin_orbit_eV_per_atom": -0.807, "band_gap_with_spin_orbit_eV": 0.0, "states_at_fermi_level_with_spin_orbit_per_eV_per_atom": 0.62, "dimensions_of_bonding": 3, "is_polar": false, "nearest_neighbours_Å": {"Ir–Ge": 2.48, "Mg–Ir": 2.6, "La–Ir": 3.2}, "neighbours": {"La": "8 Ir (4 at 3.20 and 4 at 3.39 Å), 6 Ge (4 at 3.26 and 2 at 3.41 Å) and 2 Mg at 3.41 Å [1 more Ge at 3.98 Å]", "Mg": "4 Ir at 2.60 Å, 4 Ge at 2.98 Å and 4 La at 3.41 Å [distorted cuboctahedron]", "Ir1 and Ir2": "4 Ge at 2.49 Å, 4 Ir at 2.98 Å and 4 La at 3.39 Å", "Ir3": "3 Ge (1 at 2.48 and 2 at 2.60 Å), 2 Mg at 2.60 Å and 4 La at 3.20 Å", "Ge1": "4 Ir at 2.60 Å, 4 Mg at 2.98 Å and 4 La at 3.41 Å [distorted cuboctahedron]", "Ge2": "5 Ir (1 at 2.48 and 4 at 2.49 Å) and 4 La at 3.26 Å"}, "shortest_distances_of_other_pairs_Å": {"Ge–Ge": 3.99}, "lowest_mixture_of_other_formulas": [{"formula": "LaIr2Ge", "space_group": "I4_1/amd", "share_of_atoms": 0.4, "formation_energy_eV_per_atom": -0.871, "structure_is_by_analogy": true}, {"formula": "La3Ir4Ge4", "space_group": "Immm", "share_of_atoms": 0.275, "formation_energy_eV_per_atom": -0.922, "structure_is_by_analogy": true}, {"formula": "Mg2IrGe", "space_group": "P6_3/mmc", "share_of_atoms": 0.2, "formation_energy_eV_per_atom": -0.527, "structure_is_from": "OQMD"}, {"formula": "LaIr2Ge2", "space_group": "P4/nmm", "share_of_atoms": 0.125, "formation_energy_eV_per_atom": -0.869, "structure_is_from": "the Materials Project"}], "energy_above_that_mixture_meV_per_atom": -6}, "structure": {"cell": {"a": 4.211, "c": 10.675}, "sites": [["La", "2g", 0, 0.5, 0.2516], ["Mg", "1a", 0, 0, 0], ["Ir", "1c", 0.5, 0.5, 0.5], ["Ir", "1d", 0, 0, 0.5], ["Ir", "2g", 0, 0.5, 0.857], ["Ge", "1b", 0.5, 0.5, 0], ["Ge", "2g", 0, 0.5, 0.6245]], "relaxed_in": "r²SCAN", "before_relaxation": {"source": "a calculated one from the Alexandria database", "space_group": "P-4m2", "cell": {"a": 4.223, "c": 10.811}, "sites": [["La", "2g", 0, 0.5, 0.2531], ["Mg", "1a", 0, 0, 0], ["Ir", "1c", 0.5, 0.5, 0.5], ["Ir", "1d", 0, 0, 0.5], ["Ir", "2g", 0, 0.5, 0.8563], ["Ge", "1b", 0.5, 0.5, 0], ["Ge", "2g", 0, 0.5, 0.6252]]}}, "notes_on_the_results": {"notes": ["The relaxed crystal is itself among the listed phases, one from Alexandria.", "No lower state came from starting with parallel or opposed spins."]}, "run_times": {"relaxation_and_ground_state": ["The learned potential PET-MAD, first guess at the structure, which DFT may not use (10 atoms): 10 s on 4 vCPUs (Intel Xeon).", "Our DFT code, r²SCAN single point, 9 runs: from 7 s (10 atoms, 196 k-points, light settings) to 69 s (20 atoms, 98 k-points, spin-polarised, light settings) on 4 vCPUs, summing to 3.9 min.", "Our DFT code, r²SCAN single point, 3 runs (spin-polarised, light settings): from 7 s (10 atoms, 196 k-points) to 27 s (20 atoms, 108 k-points) on 16 vCPUs, summing to 48 s.", "Our DFT code, r²SCAN relaxation (10 atoms, 196 k-points, 5 steps): 31 s on 4 vCPUs (Intel Xeon 6975P-C).", "Our DFT code, r²SCAN single point with band energies (10 atoms, 256 k-points, bands at 126 k-points): 3 s on one H100 GPU.", "Our DFT code, r²SCAN single point with density of states (10 atoms, 147 k-points, 1,176-point k-mesh for the density of states): 40 s on 4 vCPUs (Intel Xeon Platinum 8488C).", "Our DFT code, r²SCAN+SOC single point with density of states (10 atoms, 147 k-points, 1,176-point k-mesh for the density of states): 44 s on 16 vCPUs (Intel Xeon).", "Together these used 46 vCPU-minutes and 3 s of an H100."]}}